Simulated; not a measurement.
{"formula": "Mg3VO4", "space_group": "P2/c", "property": "relaxed structure and formation energy", "method": {"name": "r²SCAN+U (U = 1 eV on V)", "program": "dft", "known_error": "On oxides and halides with a U in our tests, it missed measured formation enthalpies by 0.03 eV per atom and volumes by 1% on average. Its competing phases and elements may have used any of our builds. Put on one zero, their energies agreed within 0.13 meV per atom in nine of ten, but about one magnetic run in fifty ended in another state."}, "notes": ["A learned potential took the relaxation's first steps, and DFT finished it. No distortion of lower symmetry was looked for, except any that an order of spins or orbitals brings, so the crystal may be unstable against one.", "The hull is built from a list of measured and predicted phases of these elements, in the same method. Most of those were relaxed by a learned potential and then loosely by DFT, which in a few left the potential's cell as it was.", "The energies of the metals with a U, and of O₂, F₂ and Cl₂, each have a shift that is fitted to measured formation enthalpies.", "A label such as Mg1 counts that element's sites, in the structure's order.", "The formation energy is relative to hcp Mg, V's fitted energy and O₂'s fitted energy.", "Its gap is called direct or indirect in the zone of the magnetic cell, which is twice as large as the crystal's primitive cell and folds its bands.", "In our tests on oxides, the gap in r²SCAN with a U missed measured ones by 0.5 eV on average, and was about as often too wide as too narrow.", "r²SCAN+U can choose the wrong magnetic order, or give one to a crystal that really has none."], "caution": "Some of these results are doubtful; see the notes after them.", "values": {"formation_energy_eV_per_atom": -2.815, "energy_above_hull_meV_per_atom": 4, "band_gap_eV": 2.68, "gap_is_direct": true, "least_direct_gap_eV": 2.68, "density_g_per_cm3": 4.11, "volume_Å3_per_atom": 9.5, "magnetic_order": "antiferromagnetic", "kind_of_order_is_decided_in_this_method": true, "net_moment_μB_per_formula_unit": 0.0, "dimensions_of_bonding": 3, "is_polar": false, "nearest_neighbours_Å": {"Mg–O": 2.07, "V–O": 2.15}, "neighbours": {"Mg1": "6 O (2 at 2.08, 2 at 2.09 and 2 at 2.12 Å) [MgO₆ octahedron]", "Mg2": "6 O (2 at 2.07, 2 at 2.12 and 2 at 2.13 Å) [MgO₆ octahedron]", "Mg3": "6 O (2 at 2.10, 2 at 2.11 and 2 at 2.13 Å) [MgO₆ octahedron]", "V": "6 O (2 at 2.15 and 4 at 2.16 Å) [VO₆ octahedron]", "O1": "4 Mg (1 at 2.07, 1 at 2.08 and 2 at 2.13 Å) and 2 V at 2.15 and 2.16 Å", "O2": "5 Mg at 2.09 to 2.12 Å and 1 V at 2.16 Å"}, "shortest_distances_of_other_pairs_Å": {"V–V": 2.96, "Mg–Mg": 2.97, "Mg–V": 2.98}, "lowest_mixture_of_other_formulas": [{"formula": "MgO", "space_group": "Fm-3m", "share_of_atoms": 0.667, "formation_energy_eV_per_atom": -3.047, "structure_is_from": "the Materials Project"}, {"formula": "MgV2O4", "space_group": "I4_1/a", "share_of_atoms": 0.292, "formation_energy_eV_per_atom": -2.7, "structure_is_from": "the Materials Project"}, {"formula": "V", "share_of_atoms": 0.042}], "energy_above_that_mixture_meV_per_atom": 4}, "structure": {"cell": {"a": 5.203, "b": 5.996, "c": 5.162, "beta": 109.34}, "sites": [["Mg", "2e", 0, 0.1236, 0.25], ["Mg", "2e", 0, 0.626, 0.25], ["Mg", "2f", 0.5, 0.8769, 0.25], ["V", "2f", 0.5, 0.3792, 0.25], ["O", "4g", 0.2398, 0.3691, 0.5001], ["O", "4g", 0.2485, 0.1219, 0.9962]], "relaxed_in": "r²SCAN+U (U = 1 eV on V)", "before_relaxation": {"source": "a calculated one from the Open Quantum Materials Database", "space_group": "P2/c", "cell": {"a": 5.21, "b": 6.011, "c": 5.218, "beta": 109.45}, "sites": [["Mg", "2e", 0, 0.1233, 0.25], ["Mg", "2e", 0, 0.6261, 0.25], ["Mg", "2f", 0.5, 0.8758, 0.25], ["V", "2f", 0.5, 0.3722, 0.25], ["O", "4g", 0.2393, 0.3697, 0.5011], ["O", "4g", 0.2468, 0.1191, 0.9939]]}}, "notes_on_the_results": {"notes": ["Through its 6 O, Mg1 shares edges with 10 Mg and 2 V, and corners with 2 Mg (Mg–O–Mg 179°) and 4 V. Through its 6 O, Mg2 shares edges with 8 Mg and 4 V, and corners with 4 Mg (Mg–O–Mg 177 to 178°) and 2 V. Through its 6 O, Mg3 shares edges with 8 Mg and 4 V, and corners with 6 Mg (Mg–O–Mg 177 to 179°). Through its 6 O, V shares edges with 10 Mg and 2 V, and corners with 6 Mg.", "Another structure of this formula, one from the Materials Project in space group Pm-3m, lies 14 meV per atom above the crystal.", "The relaxed crystal is itself among the listed phases, one from OQMD.", "The lowest calculated mixture of competing phases rests on the fitted energy of V, with which that metal's compounds are usually off by 0.1 eV for each of its atoms, and seldom by over 0.3. Alloys and other metal-rich compounds of V are left out in r²SCAN+U, and one of them might lower the mixture.", "Occupations of the d shells' natural orbitals, out of 1 for each spin, with U = 1 eV on V: V, majority 0.99, 0.98 × 2, 0.16 × 2 and minority 0.13 × 2, 0.06 × 2, 0.05."]}, "run_times": {"relaxation_and_ground_state": ["The learned potential PET-OMat, first guess at the structure, which DFT may not use (16 atoms): 12 s on 4 vCPUs (AMD EPYC).", "r²SCAN+U single point, 9 runs (16 atoms): from 7 s (60 k-points, light settings) to 14 s (60 k-points, spin-polarised, light settings) on 4 vCPUs (AMD EPYC), summing to 90 s.", "r²SCAN+U single point, 12 runs (spin-polarised): from 5 s (32 atoms, 30 k-points, light settings) to 16 s (32 atoms, 144 k-points) on 16 vCPUs (AMD EPYC), summing to 93 s.", "r²SCAN+U relaxation, 2 runs (spin-polarised, 5 steps): 9 s (16 atoms, 60 k-points) and 11 s (32 atoms, 36 k-points) on 16 vCPUs (AMD EPYC).", "r²SCAN+U single point with band energies, 2 runs (32 atoms, 144 k-points, spin-polarised): 15 s (bands at 5 k-points) and 27 s (bands at 78 k-points) on 16 vCPUs (AMD EPYC).", "Together these used 48 vCPU-minutes."]}}